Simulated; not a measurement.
{"formula": "Ca5Sn", "space_group": "Cmmm", "property": "relaxed structure and formation energy", "method": {"name": "r²SCAN", "program": "dft", "known_error": "On alloys and other crystals with few anions or none in our tests, it missed measured formation enthalpies by 0.05 eV per atom and volumes by 1.5% on average. Its competing phases and elements may have used any of our builds. Put on one zero, their energies agreed within 0.13 meV per atom in nine of ten, but about one magnetic run in fifty ended in another state."}, "notes": ["A learned potential took the relaxation's first steps, and DFT finished it. No distortion of lower symmetry was looked for, except any that an order of spins or orbitals brings, so the crystal may be unstable against one.", "The values with spin–orbit coupling rest on a further run, with no atom moved. All the others leave it out.", "The hull is built from a list of measured and predicted phases of these elements, in the same method. Most of those were relaxed by a learned potential and then loosely by DFT, which in a few left the potential's cell as it was.", "The states at the Fermi level are averaged over about 0.1 eV.", "A label such as Ca1 counts that element's sites, in the structure's order.", "The formation energy is relative to fcc Ca and grey Sn.", "Our list of phases has no other structure of this formula, so none was compared.", "r²SCAN puts grey tin, the reference for Sn, about 0.1 eV per atom too far below white tin, the metal (against the real difference in Mehl et al., arXiv:2010.07168). So a metal's formation energy can be about 0.1 eV too high for each Sn atom, as our fit to measured intermetallics also finds, with a wide scatter. That changes its energy above the hull only where elemental Sn is a competing phase."], "structure": {"cell": {"a": 5.009, "b": 15.888, "c": 5.262}, "sites": [["Ca", "2a", 0, 0, 0], ["Ca", "4i", 0, 0.3389, 0], ["Ca", "4j", 0, 0.1482, 0.5], ["Sn", "2c", 0.5, 0, 0.5]], "relaxed_in": "r²SCAN", "before_relaxation": {"source": "a calculated one from the Alexandria database", "space_group": "Cmmm", "cell": {"a": 5.061, "b": 15.706, "c": 5.256}, "sites": [["Ca", "2a", 0, 0, 0], ["Ca", "4i", 0, 0.3399, 0], ["Ca", "4j", 0, 0.1506, 0.5], ["Sn", "2c", 0.5, 0, 0.5]]}}, "values": {"formation_energy_eV_per_atom": -0.296, "energy_above_hull_meV_per_atom": 87, "cohesive_energy_eV_per_atom": 2.58, "band_gap_eV": 0.0, "states_at_fermi_level_per_eV_per_atom": 0.59, "unenhanced_sommerfeld_coefficient_mJ_per_K2_per_mol_of_atoms": 1.4, "density_g_per_cm3": 2.53, "volume_Å3_per_atom": 34.9, "magnetic_order": "none", "formation_energy_with_spin_orbit_eV_per_atom": -0.296, "band_gap_with_spin_orbit_eV": 0.0, "states_at_fermi_level_with_spin_orbit_per_eV_per_atom": 0.59, "dimensions_of_bonding": 3, "is_polar": false, "nearest_neighbours_Å": {"Ca–Sn": 3.44, "Ca–Ca": 3.53}, "neighbours": {"Ca1": "8 Ca (4 at 3.53 and 4 at 3.58 Å) and 4 Sn at 3.63 Å [cuboctahedron]", "Ca2": "10 Ca at 3.58 to 4.01 Å and 2 Sn at 3.67 Å [cuboctahedron]", "Ca3": "2 Sn at 3.44 Å and 10 Ca at 3.53 to 4.09 Å", "Sn": "12 Ca (4 at 3.44, 4 at 3.63 and 4 at 3.67 Å) [cuboctahedron]"}, "lowest_mixture_of_other_formulas": [{"formula": "Ca2Sn", "space_group": "Pnma", "share_of_atoms": 0.5, "formation_energy_eV_per_atom": -0.766, "structure_is_from": "the Materials Project"}, {"formula": "Ca", "share_of_atoms": 0.5}], "energy_above_that_mixture_meV_per_atom": 87}, "notes_on_the_results": {"notes": ["No lower state came from starting with parallel or opposed spins."]}, "run_times": {"relaxation_and_ground_state": ["The learned potential PET-MAD, first guess at the structure, which DFT may not use (6 atoms): 16 s on 4 vCPUs (AMD EPYC).", "r²SCAN single point, 9 runs (6 atoms): from 8 s (200 k-points, light settings) to 94 s (200 k-points, spin-polarised, light settings) on 4 vCPUs (Intel Xeon), summing to 4.9 min.", "r²SCAN single point (12 atoms, 100 k-points, spin-polarised, light settings): 16 s on 16 vCPUs (Intel Xeon).", "r²SCAN relaxation (6 atoms, 200 k-points, 5 steps): 9 s on 16 vCPUs (Intel Xeon).", "r²SCAN single point with band energies (6 atoms, 216 k-points, bands at 186 k-points): 11 s on 16 vCPUs (Intel Xeon).", "r²SCAN single point with density of states (6 atoms, 100 k-points, 800-point k-mesh for the density of states): 18 s on 4 vCPUs (Intel Xeon).", "r²SCAN+SOC single point with density of states (6 atoms, 100 k-points, 800-point k-mesh for the density of states): 30 s on 16 vCPUs (Intel Xeon).", "Together these used 39 vCPU-minutes."]}}